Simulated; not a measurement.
{"formula": "CrTa3Se8", "space_group": "P-6m2", "property": "band gap", "method": {"name": "HSE06, without phonons or spin–orbit coupling", "program": "dft", "known_error": "In our tests HSE06 left no gap in two magnets that are measured to have one of about 1 eV or more."}, "notes": ["The calculation keeps the crystal's symmetry, so it could miss a gap that needs orbitals or charges to order, or atoms to pair.", "Spin–orbit coupling, which is left out, can open a gap in a partly filled 4d or 5d shell.", "The remaining notes are on the crystal's structure and ground state.", "Without a U, r²SCAN+rVV10 can turn an insulating sulfide or selenide with moments into a metal, as r²SCAN did GaV₄S₈ in our tests, though most such metals had no gap in HSE06 either.", "r²SCAN+rVV10 can give a metal moments that are too large, or that the real one lacks, and can choose the wrong order."], "caution": "The crystal's structure or ground state is in some doubt; see the notes after the results.", "structure": {"cell": {"a": 3.433, "c": 25.543}, "sites": [["Cr", "1a", 0, 0, 0], ["Ta", "1d", "1/3", "2/3", 0.5], ["Ta", "2g", 0, 0, 0.245], ["Se", "2g", 0, 0, 0.4345], ["Se", "2h", "1/3", "2/3", 0.0597], ["Se", "2i", "2/3", "1/3", 0.1799], ["Se", "2i", "2/3", "1/3", 0.3108]], "relaxed_in": "r²SCAN+rVV10", "starting_structure": "a calculated one, made by putting other elements into a structure from the Materials Project or the Crystallography Open Database and relaxing it with the learned potential PET-OMat"}, "values": {"band_gap_eV": 0.0}, "ground_state": {"method": "r²SCAN+rVV10", "program": "dft", "energy_above_hull_meV_per_atom": 62, "band_gap_eV": 0.0, "magnetic_order": "ferrimagnetic", "kind_of_order_is_decided_in_this_method": false}, "notes_on_the_results": {"notes": ["Neither spin has a gap at the Fermi level in HSE06.", "The remaining notes are on the crystal's structure and ground state.", "The magnetic order is undecided, since the lowest states are too close to rank with confidence.", "In its magnetic order, a distortion shifts atoms by up to 0.01 Å, which is averaged out in the structure that is given."]}, "run_times": {"this_property": ["HSE06 single point with band energies, 2 runs (24 atoms, 36 k-points, bands at 9 k-points, spin-polarised): 6.2 to 6.7 min each on 32 vCPUs (AMD EPYC).", "PBEsol+U single point, 6 runs (24 atoms, 15 k-points, spin-polarised): 27 s to 3.4 min each on 4 vCPUs, summing to 11 min.", "PBEsol+U search for the lowest filling of the orbitals (24 atoms, 15 k-points, spin-polarised, light settings): 2.2 min on 4 vCPUs (AMD EPYC 9R45).", "Together these used 7.7 vCPU-hours."]}}